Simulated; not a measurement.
{"formula": "K3Tl2CaO6", "space_group": "C2/m", "property": "refractive index and optical absorption", "method": {"name": "r²SCAN by independent particles, moved to HSE06's gap, without excitons, local fields, phonons or spin–orbit coupling", "program": "dft", "known_error": "Our tests don't cover a spectrum that fails its checks."}, "notes": ["Coordinates of k are in the reciprocal axes of the conventional cell.", "The remaining notes are on the crystal's structure and ground state.", "By the formula's charges, its anions' p bands have holes, which r²SCAN tends to spread too far. A real crystal would probably trap those, on single anions or between two, and so have a wider gap.", "r²SCAN can choose the wrong magnetic order, or give one to a crystal that really has none."], "caution": "Some of these results are doubtful; see the notes after them.", "structure": {"cell": {"a": 6.067, "b": 10.164, "c": 6.502, "beta": 108.83}, "sites": [["K", "2a", 0, 0, 0], ["K", "4g", 0, 0.3353, 0], ["Tl", "4h", 0, 0.1698, 0.5], ["Ca", "2d", 0, 0.5, 0.5], ["O", "4i", 0.2146, 0, 0.69], ["O", "8j", 0.2308, 0.3263, 0.6999]], "relaxed_in": "r²SCAN", "starting_structure": "a calculated one from the Alexandria database"}, "values": {"refractive_index_at_589_nm": null, "onset_of_direct_absorption_at_1_per_μm_eV": null}, "ground_state": {"method": "r²SCAN", "program": "dft", "energy_above_hull_meV_per_atom": 64, "magnetic_order": "ferromagnetic", "kind_of_order_is_decided_in_this_method": false}, "notes_on_the_results": {"notes": ["The unshifted direct gap is under 0.15 eV. The dipoles grow as one over that gap, and a shift doesn't shrink them, so the absorption near the edge can be far too high. So none of the figures in these notes is given as a value.", "Optical spectrum by independent particles, in the DFT code with r²SCAN, without excitons, local fields, phonons or spin–orbit coupling. Every transition is moved up by 0.46 eV, which makes the least direct gap 0.58 eV, as in HSE06. That is also its band gap, to within 0.02 eV.", "The transition across r²SCAN's least direct gap, at the zone-boundary point k = (0.5, 0.5, 0), is weak: its Kane energy 2|p|²/m is 0.16 eV, as a mean over polarisations. No transition at that point up to 3.0 eV higher has a mean Kane energy of 1 eV. But absorption is strong just above that gap, from transitions at other k-points, so this one doesn't describe the edge, which is given no Kane energy.", "Averaged over polarisations, absorption reaches 1 per μm (10⁴ cm⁻¹) at 0.58 eV, which is 0.01 eV above the band gap of 0.57 eV, and 10 per μm at 0.61 eV. At 589 nm (2.10 eV) it is 40 per μm.", "The polarisations' onsets lie close together: their spread, from where one reaches 1 per μm to where all do, is 0.06 eV.", "Up to 8 eV, the mean ε₂, smoothed by 0.1 eV, has peaks of 18 at 0.7 eV, 6.6 at 2.0 eV and 2.9 at 5.1 eV.", "With the ions held, the mean permittivity is 11.57 in the static limit, for a long-wave index of 3.40 and a birefringence of 2.404. At 589 nm the mean refractive index is 1.64 (1.95 along b, 1.87 at 7° from a and 2.17 nearly perpendicular to the ab plane), with a birefringence of 0.294. That photon's energy lies above the direct gap, so the index there is the real part of a complex one, and can change fast with the wavelength. The mean index doesn't rise from 656 nm to 486, where it is 2.77 and 0.98, so it has no Abbe number.", "Sunlight (AM1.5G) offers 63.7 mA/cm² above the band gap of 0.57 eV, of which a film 500 nm thick on a mirror, with no reflection at its front, absorbs 62.9. With only the radiative loss of a perfect absorber with that gap, the film's efficiency would be 17.7%.", "The shift exceeds the gap that it corrects, so the strength of the absorption near the edge is uncertain. In a magnet one shift for all transitions is crude, and those within an ion's own shell, which colour many such crystals, are missing. With Tl, spin–orbit coupling could lower the edge by anything from almost nothing to about 1.2 eV, and no value from this spectrum is corrected for that. If p, d or f levels of Tl form a band edge, spin–orbit coupling mixes them, which can brighten a weak or forbidden transition, though not one that parity forbids.", "The remaining notes are on the crystal's structure and ground state.", "The magnetic order is undecided, since the lowest states are too close to rank with confidence.", "The gap depends on the order: in r²SCAN and on the same k-points, another state, with opposed spins and no net moment, has a gap that is 0.13 eV wider."]}, "run_times": {"this_property": ["HSE06 single point with band energies, 2 runs (12 atoms, 36 k-points, spin-polarised): 34 s (bands at 7 k-points) and 47 s (bands at 9 k-points) on 16 vCPUs (Intel Xeon).", "r²SCAN single point with independent-particle optics (12 atoms, 240 k-points, 95 bands, k·p interpolation between the k-points, spin-polarised): 53 s on 16 vCPUs (Intel Xeon).", "r²SCAN single point with independent-particle optics (12 atoms, 240 k-points, 1 k-point for the optics, 20 empty bands, spin-polarised): 37 s on 16 vCPUs (Intel Xeon).", "Together these used 46 vCPU-minutes."]}}